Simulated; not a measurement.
{"step": "Ru(acac)2(CO)2* + O* → Ru(acac)(CO)2* + CH3C(O)2CHC(CH3)O*", "abbreviations": {"acac": "acetylacetonate, C5H7O2"}, "face": "Ru(10-15)", "about": "Part of a network of reactions for the thermal atomic layer deposition of Ru on itself. The slab was cut from the crystal at rev-vdW-DF2's lattice (a = 2.711, c = 4.276 Å), and is 7.2 Å thick, with its lowest 50% of atoms held. It has narrow (0001) terraces, between steps of both close-packed sorts. In rev-vdW-DF2's tests of this slab with Cl, CO and an adatom, a finer k-mesh than the energies' moved an energy of adsorption by up to 0.01 eV (0.6%), a wider cell (where the site was the same) by 0.01 eV (0.6%), and more held layers by 0.13 eV (7.0%), where the percentages are of those energies' mean size.", "method": "Plane-wave PAW DFT in our DFT code. rev-vdW-DF2 made the structures and vibrations, from starts that learned potentials proposed, and r²SCAN+rVV10, optB88-vdW and RPBE are single points on those structures. optB88-vdW is close kin to rev-vdW-DF2, so their agreement shows little, and RPBE has no dispersion, so it binds large fragments too weakly. A star marks what is adsorbed. Each fragment is alone in its cell on a clean face, where a film that grows is crowded and rough. Energies are electronic, with no zero-point energy unless they say so. The slab is Ru100, with its lowest 50 atoms held, in a cell of 1.69 nm² by 25 Å, with a dipole correction. Its k-mesh is 2×2 shifted for structures and 2×2 shifted for energies, which are extrapolated from a Gaussian smearing of 0.2 eV. Each energy had a search for lower electronic states. rev-vdW-DF2's also tested for a magnet, and the other methods have spin only where it found one. Wavenumbers are with the slab held still, so by the reduced mass the stretch of a bond to one of its atoms is too low, by up to about half where that atom is much the lighter. Reactants and products are each at their lowest found, and apart, from runs that aren't among those timed here. For a metal complex that any cycle doses, a whole silane, H2, O2, O3 and N2O, that is only among the forms in which it lands from the gas. Atoms count as bonded within 1.22 times the sum of their covalent radii plus 0.1 Å, and hollows of different stacking aren't told apart.", "search": "The learned potential PET-MAD began 64 scans, and refined the lowest, which it also tried at 24 other places. Another learned potential climbed from 32 copies of the lowest tops. A second search began from a low pose of Ru(acac)2(CO)2* that DFT had relaxed. DFT tried 2 of the lowest paths, and a lower one may exist. Moves between sites and conformers are taken to be faster than the step. One calculator jumped between all these structures, which is the likely cause of any warning on its trajectory's energy.", "known_errors": ["Against 15 barriers of small molecules on Ru, Rh, Ir and NiAl, derived from measurements (three are those of functionals that match molecular beams, one of them RPBE), the mean absolute error was 0.41 eV (46% of the mean size) in rev-vdW-DF2, 0.50 (55%) in r²SCAN+rVV10, 0.35 (39%) in optB88-vdW and 0.16 (18%) in RPBE. On average rev-vdW-DF2 put the 7 from the gas 0.56 eV (77%) too low, the 5 splittings on the surface 0.29 eV (31%) too low and the 3 recombinations 0.28 eV (22%) too high. In rev-vdW-DF2, 29 differences between them of over 0.2 eV (0.87 on average) were 58% off, and 86% had the right sign. So rev-vdW-DF2 missed our pass mark (0.2 eV and 25%, with differences under 50% off and 85% right in sign). RPBE met it. Trends between faces are barely tested. No measured case had a halogen, a precursor or a large ligand, or was on Mo or a silicide.", "In all 26 whole reactions that were checked against tabulated enthalpies (of metal halides, carbonyls and RuO₄), all four methods put the way from the gaseous precursor to the film too far uphill, by a mean 1.6 to 1.9 eV a molecule (47% to 57% of the mean size). Their spread doesn't show this error, and how it's shared among the steps is unknown.", "A random 162 steps were searched again on PET-MAD alone, about three times as hard and from another seed. In rev-vdW-DF2 its top was over 0.1 eV lower (about 14% of a typical barrier) in 24, and that much higher in 11. Only 10 of the lower ones were converged saddles that lead to the products, and those were at most 0.5 eV lower.", "As a test of the program alone, VASP made r²SCAN+rVV10 single points on the same structures for 1099 steps of smaller fragments without spin. Its barriers differed from our DFT code's by a mean 0.004 eV (0.6% of their mean size), and by at most 0.03."], "outcome": "The top is a saddle that was converged on DFT's forces, with a negative curvature along its mode. DFT relaxations from its two sides gave the structures before and after it. Those could stop at 0.05 eV/Å, so either may be a shelf and no true minimum. It's the highest point of a path of several stages, not all of which DFT followed. The reactants are still whole on both sides of this saddle, so it only changes how they're bound. A further search went on from there towards the products, and its top lies 0.33 eV lower in rev-vdW-DF2.", "reaction_energy_eV": {"rev-vdW-DF2": -1.68, "r²SCAN+rVV10": -1.93, "optB88-vdW": -1.55, "RPBE": -0.91, "range": "1.02 eV, 67% of their mean size (0.38 eV without RPBE)", "signs": "agree"}, "in_rev-vdW-DF2": {"apart": {"Ru(acac)2(CO)2*": "Ru to 2 Ru; C to 1 Ru (×3); O to 1 Ru (×3); C to 3 Ru", "O*": "O to 2 Ru", "Ru(acac)(CO)2*": "Ru to 5 Ru; C to 1 Ru (×3); O to 1 Ru (×2)", "CH3C(O)2CHC(CH3)O*": "O to 2 Ru (×3); C to 1 Ru"}, "along_the_path": {"before": {"eV_against_the_top_on_the_structures_mesh": -0.23, "parting_Ru1–O15_Å": 2.3, "forming_C6–O34_Å": 2.99, "bonded": "Ru to 1 Ru; C to 1 Ru (×5); O to 1 Ru (×4); C to 2 Ru; O to 4 Ru"}, "top": {"eV_against_the_top_on_the_structures_mesh": 0.0, "parting_Ru1–O15_Å": 2.38, "forming_C6–O34_Å": 2.94, "bonded": "Ru to 1 Ru; C to 1 Ru (×6); O to 1 Ru (×4); O to 4 Ru"}, "after": {"eV_against_the_top_on_the_structures_mesh": -2.08, "parting_Ru1–O15_Å": 2.07, "forming_C6–O34_Å": 3.04, "bonded": "Ru to 1 Ru; O to 1 Ru (×5); C to 1 Ru (×6); O to 3 Ru"}}, "at_the_top": {"bonds_to_the_slab_Å": {"Ru1–Ru(s)": [3.04], "C6–Ru(s)": [2.46], "O7–Ru(s)": [2.1], "C8–Ru(s)": [2.23], "C10–Ru(s)": [2.31], "O15–Ru(s)": [2.06], "C22–Ru(s)": [2.25], "C24–Ru(s)": [2.1], "O29–Ru(s)": [2.11], "C30–Ru(s)": [2.02], "O31–Ru(s)": [2.14], "O34–Ru(s)": [2.09, 2.13, 2.24, 2.24]}, "own_bonds_Å": {"C2–C6": 1.5, "C6–O7": 1.34, "C6–C8": 1.42, "C8–C10": 1.48, "C10–C11": 1.52, "Ru1–O15": 2.38, "C10–O15": 1.37, "C16–C20": 1.51, "Ru1–O21": 2.28, "C20–O21": 1.26, "C20–C22": 1.45, "C22–C24": 1.48, "C24–C25": 1.51, "Ru1–O29": 2.05, "C24–O29": 1.38, "Ru1–C30": 1.94, "C30–O31": 1.25, "Ru1–C32": 1.82, "C32–O33": 1.16}, "bader_charge_e": -2.35, "bader_charges_e": {"Ru1": 1.08, "C2": 0.03, "C6": 0.58, "O7": -1.06, "C8": -0.13, "C10": 0.47, "C11": 0.02, "O15": -1.03, "C16": 0.01, "C20": 0.79, "O21": -1.1, "C22": -0.16, "C24": 0.41, "C25": 0.04, "O29": -0.97, "C30": 0.51, "O31": -1.09, "C32": 0.97, "O33": -1.1, "O34": -0.9}, "work_function_eV": {"clean": 4.87, "with_it": 4.54}, "d_band_centre_of_the_bonded_atoms_when_clean_eV": -1.44, "largest_move_of_a_slab_atom_Å": 0.13, "wavenumbers_cm-1": "119i 46 57 63 71 74 82 92 114 123 134 148 150 158 164 170 176 178 198 211 215 229 234 237 254 276 293 298 332 334 364 372 380 406 417 425 438 440 445 466 480 500 517 525 544 570 572 602 635 658 797 808 827 851 859 905 919 953 962 981 987 996 996 1006 1060 1122 1154 1180 1181 1206 1281 1314 1336 1345 1347 1353 1357 1367 1384 1399 1408 1410 1416 1417 1429 1438 1481 1957 2794 2905 2934 2935 2936 2978 3001 3008 3011 3015 3016 3025 3034 3049", "structure_Å": "Ru1 0.00 0.00 1.87; C2 -2.57 -3.88 2.96; H3 -2.55 -3.40 3.95; H4 -3.57 -3.72 2.52; H5 -2.40 -4.95 3.07; C6 -1.53 -3.22 2.10; O7 -1.77 -1.94 1.81; C8 -0.33 -3.92 1.79; H9 -0.20 -4.87 2.32; C10 0.92 -3.34 1.25; C11 2.15 -3.73 2.05; H12 2.08 -3.30 3.06; H13 3.07 -3.33 1.57; H14 2.26 -4.82 2.11; O15 0.84 -2.02 0.91; C16 4.18 -1.02 3.44; H17 5.13 -0.78 2.97; H18 4.03 -2.11 3.46; H19 4.21 -0.68 4.49; C20 3.02 -0.33 2.76; O21 1.85 -0.78 2.94; C22 3.28 0.91 2.05; H23 4.30 1.27 2.18; C24 2.31 2.03 2.09; C25 2.62 3.21 2.97; H26 2.55 2.92 4.03; H27 3.64 3.57 2.77; H28 1.91 4.03 2.78; O29 0.96 1.81 1.91; C30 -1.69 0.68 1.19; O31 -2.81 0.95 1.67; C32 -0.70 0.18 3.55; O33 -1.19 0.33 4.59; O34 -3.59 -3.84 0.09; Ru(s) -1.37 0.47 -0.79; Ru(s) -1.40 -4.23 -0.14; Ru(s) -2.58 -1.85 -0.12; Ru(s) 1.16 -4.33 -0.83; Ru(s) -0.06 -1.98 -0.94; Ru(s) 3.22 -0.17 0.08; Ru(s) 1.86 2.23 0.05; Ru(s) -3.94 0.63 -0.12; Ru(s) -4.58 -2.84 -1.46; Ru(s) -3.33 -5.24 -1.48"}}, "notes": ["Whatever has over nine atoms other than H is in a wider cell than the rest. Each energy is taken against its own cell's clean slab."], "run_times": ["a search for a fragment's poses with the learned potential PET-MAD (133 atoms): 3,093 s on 16 vCPUs (AMD EPYC).", "a search for a step's saddles with the learned potential PET-MAD, 3 runs (134 atoms): 4,419 to 10,746 s each on 16 vCPUs (AMD EPYC, Intel Xeon).", "rev-vdW-DF2 search for a saddle and its ends in our DFT code, with the learned potential PET-MAD choosing the steps, 3 runs (134 atoms): 2,082 to 6,692 s each on 16 vCPUs (AMD EPYC, Intel Xeon).", "rev-vdW-DF2 relaxation of a slab in our DFT code (100 atoms): 60 s on 16 vCPUs (AMD EPYC).", "rev-vdW-DF2 single point on a slab in our DFT code, with a search for lower electronic states, 3 runs (100 to 134 atoms): 44 to 859 s each on 16 vCPUs (AMD EPYC, Intel Xeon).", "r²SCAN+rVV10 single point on a slab in our DFT code, with a search for lower electronic states, 2 runs (100 to 134 atoms): 226 to 879 s each on 16 vCPUs (AMD EPYC, Intel Xeon).", "optB88-vdW single point on a slab in our DFT code, with a search for lower electronic states, 2 runs (100 to 134 atoms): 54 to 84 s each on 16 vCPUs (AMD EPYC).", "RPBE single point on a slab in our DFT code, with a search for lower electronic states, 2 runs (100 to 134 atoms): 59 to 184 s each on 16 vCPUs (Intel Xeon).", "searches for saddles and their ends with a learned potential, and not DFT (134 atoms): 34 s on one shared H100.", "rev-vdW-DF2 force constants of an adsorbate by finite differences in our DFT code, 6 runs (134 atoms): 1,184 to 2,514 s each on 16 vCPUs (AMD EPYC, Intel Xeon)."]}